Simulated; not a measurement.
{"material": "amorphous Sb₄₇Se₂₉Te₂₄", "nominal_atomic_percent": {"Sb": 47.0, "Se": 29.0, "Te": 24.0}, "how_its_cells_were_made": "A learned potential (a NEP) cooled 6 melts of about 100 atoms (starting temperature 1200 K) at 0.7 to 2.1 K/ps, under 0.3 GPa, and another, PET-MAD, annealed them. VASP, in r²SCAN+rVV10 without spin, then relaxed each glass's atoms and volume at 0 K. The melts were cooled under a load, which was chosen to bring six trial glasses near their measured densities. So fast a quench leaves more disorder than a real glass has, and the composition may really crystallise or unmix.", "cells": 6, "density": {"method": "The volume that VASP's r²SCAN+rVV10 gave after the learned potential's quench.", "known_error": "It was about 4% under the measured density in 32 chalcogenide glasses and films.", "g_per_cm3": 5.62}, "thermal_conductivity": {"method": "Calculated by the harmonic theory of Allen and Feldman, in r²SCAN+rVV10 without spin, by our plane-wave PAW DFT code. That relaxed each cell's atoms again at its volume, to 0.003 eV/Å, and found its force constants by perturbation theory, at 300 eV and Γ. They were interpolated to 4×4×4 wavevectors, with the long-ranged forces of the Born charges. A mode's diffusivity sums its couplings to the others by the heat flux, and we gave that sum's delta function a Gaussian's standard deviation of 0.29 to 0.3 meV, which is four spacings of the lower half of the modes. The modes have Bose–Einstein statistics, and the structure is frozen at every temperature. Anharmonicity, the long free paths of sound waves, any electrons' heat and a film's interfaces are left out.", "known_error": "It usually reads low, and it failed its check on changes. For about 35 chalcogenide glasses and films at room temperature, it gave a median of about 0.75 of the measured value, and 0.6 to 1.15 for eight in ten. Most bulk selenides read about 0.7, as did Ge₂Sb₂Te₅, the best-measured film, while one laboratory's films and two Te-rich glasses mostly read high. It followed the changes among bulk Ge–Ga–Se glasses, but among like tellurides it did worse than assuming none. Other temperatures are unchecked, and many such glasses soften or crystallise below 600 K.", "numerical_tests": "In tests on about ten chalcogenide cells, another k-point moved the value at 300 K by up to 4%, and the recommended 500 eV by about 1% at most. Leaving out the Born charges' forces lowered it by 2 to 6%. VASP's force constants, with our own sum, gave 7% more in one cell. Twice the atoms moved GeSe₂'s by −1 ± 3%.", "cautions": ["Some of these results are doubtful; see the notes after them."], "at_300_k_w_per_m_k": 0.164, "its_standard_error_over_the_cells": 0.005, "by_cell_at_300_k_w_per_m_k": {"1": 0.147, "2": 0.182, "3": 0.17, "4": 0.155, "5": 0.162, "6": 0.168}, "thermal_diffusivity_at_300_k_mm2_per_s": 0.133, "by_temperature_w_per_m_k": {"100 K": 0.151, "150 K": 0.159, "200 K": 0.162, "250 K": 0.163, "300 K": 0.164, "400 K": 0.165, "500 K": 0.165, "600 K": 0.165}, "notes_on_the_results": {"cautions": ["In cells 3 and 6, some interpolated modes away from Γ are imaginary, and are left out."]}}, "minimum_thermal_conductivity": {"method": "Cahill and Pohl's formula, for comparison, with the speeds of sound from Voigt's averages of VASP's r²SCAN+rVV10 elastic constants. For those a learned potential proposed how the ions follow a strain.", "known_error": "It reads high. For about 35 chalcogenides, the value at 300 K was a median 1.3 times the measured one, and 1.1 to 2.1 for eight in ten. Such cells' Young's moduli average about 14% under the measured ones, so the speeds are probably a little low.", "longitudinal_and_transverse_speeds_km_per_s": [2.26, 1.2], "at_300_k_w_per_m_k": 0.25, "at_high_temperature_w_per_m_k": 0.25}, "thermodynamics": {"method": "Our harmonic sums over the same r²SCAN+rVV10 modes of our DFT code, at constant volume.", "known_error": "They weren't checked against measurements. They leave out anharmonicity, expansion, the glass transition and the configurational entropy.", "heat_capacity_j_per_g_k": {"100 K": 0.183, "150 K": 0.204, "200 K": 0.212, "250 K": 0.217, "300 K": 0.219, "400 K": 0.222, "500 K": 0.223, "600 K": 0.224}, "vibrational_entropy_at_300_k_j_per_k_and_mole_of_atoms": 47.9, "zero_point_energy_mev_per_atom": 19.1}, "vibrations": {"method": "Our sums over the same harmonic r²SCAN+rVV10 modes and Allen–Feldman diffusivities of our DFT code, with the cells pooled. A participation ratio is 1 where all atoms share a mode's energy equally.", "known_error": "They weren't checked against measurements. In four cells of various glasses, VASP's wavenumbers agreed within about 5 cm⁻¹ (root mean square). So small a cell describes the lowest band poorly, and overstates a localised mode's participation ratio.", "columns": ["per cent of the modes", "their mean diffusivity in mm²/s", "per cent of the conductivity at 300 K", "their mean participation ratio at Γ", "per cent of the infrared intensity at Γ, by the Born charges of every cell"], "by_wavenumber_per_cm": {"0 to 20": [3.2, 0.485, 12.1, 0.42, 0.8], "20 to 40": [11.3, 0.284, 24.8, 0.51, 4.5], "40 to 60": [15.3, 0.197, 23.1, 0.5, 7.0], "60 to 80": [14.6, 0.148, 16.5, 0.46, 10.6], "80 to 100": [10.7, 0.1, 8.1, 0.35, 10.2], "100 to 120": [6.0, 0.063, 2.9, 0.19, 12.9], "120 to 140": [6.5, 0.056, 2.7, 0.17, 12.5], "140 to 160": [10.7, 0.055, 4.3, 0.23, 13.1], "160 to 180": [9.0, 0.047, 3.1, 0.2, 12.0], "180 to 200": [6.6, 0.035, 1.6, 0.13, 9.9], "200 to 220": [5.4, 0.02, 0.8, 0.09, 5.7], "220 to 240": [0.5, 0.003, 0.0, 0.03, 0.7]}}, "dielectric_response": {"method": "Perturbation theory in r²SCAN+rVV10 by our DFT code, on one shifted k-point, with the ions' part from the harmonic modes at Γ. One soft mode can dominate that part in a cell, so these are medians over every cell.", "known_error": "These weren't checked against measurements, and defect levels in a quenched cell's gap can inflate them. In 99 chalcogenide cells the electronic constant was a median 6% above that of a method in VASP, and the static one 9%. In every cell, the program warned that the k-points may be too few for this response.", "electronic_dielectric_constant": 16.5, "static_dielectric_constant": 43.4, "mean_born_charges_e": {"Sb": 2.71, "Se": -2.57, "Te": -2.16}}, "notes_on_the_results": {"remarks": ["2 of the 6 melts showed Bragg peaks at first, and ended amorphous only when cooled again, faster."]}, "run_times": ["r²SCAN+rVV10 relaxation, perturbation theory with a field and Allen–Feldman sums in our DFT code, 6 runs (99 to 101 atoms): 1,257 to 3,453 s each on 16 vCPUs (AMD EPYC)."]}